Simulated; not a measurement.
{"formula": "CrC6O6", "space_group": "Pnma", "property": "relaxed structure and ground state", "method": {"name": "LAK", "program": "VASP 6.6.1", "in_general": "The crystal is relaxed with density functional theory in VASP, a plane-wave PAW code, using LAK, a meta-GGA functional, with spin. DFT starts from a learned potential's guess (PET-MAD or PET-OMat) where that lies near the starting structure, and from the starting structure too where the guess goes far. A few collinear magnetic orders are tried wherever a moment survives, and the relaxation keeps the starting symmetry unless such an order lowers it. All this is at 0 K, for perfectly ordered crystals, without zero-point energy, spin–orbit coupling, a Hubbard U or long-range dispersion forces. VASP gives the energies, forces and stresses, and our own optimiser moves the atoms and the cell, with the stress corrected for the finite cutoff."}, "values": {"volume_Å3_per_atom": 14.28, "density_g_per_cm3": 1.97, "formation_energy_eV_per_atom": -0.74, "band_gap_eV": 3.64, "least_direct_gap_eV": 3.64, "magnetic_order": "none"}, "structure": {"cell": {"a": 11.28, "b": 10.794, "c": 6.097}, "sites": [["Cr", "4c", 0.127, 0.25, 0.0598], ["C", "4c", 0.0353, 0.25, 0.7944], ["C", "4c", 0.221, 0.25, 0.3211], ["C", "8d", 0.0253, 0.1249, 0.181], ["C", "8d", 0.2269, 0.1236, 0.9371], ["O", "4c", 0.2778, 0.25, 0.4774], ["O", "4c", 0.4821, 0.25, 0.8657], ["O", "8d", 0.0361, 0.5506, 0.748], ["O", "8d", 0.2146, 0.5478, 0.3629]], "relaxed_in": "LAK", "starting_structure": "a calculated one from the Materials Project", "before_relaxation": {"space_group": "Pnma", "cell": {"a": 11.506, "b": 10.864, "c": 6.204}, "sites": [["Cr", "4c", 0.1278, 0.25, 0.0609], ["C", "4c", 0.0393, 0.25, 0.804], ["C", "4c", 0.2177, 0.25, 0.3158], ["C", "8d", 0.0295, 0.1273, 0.1773], ["C", "8d", 0.224, 0.1256, 0.9426], ["O", "4c", 0.2726, 0.25, 0.4712], ["O", "4c", 0.4864, 0.25, 0.8535], ["O", "8d", 0.0311, 0.5528, 0.7538], ["O", "8d", 0.2192, 0.5491, 0.3697]]}}, "notes_on_the_results": {"notes": ["Relaxed CrC₆O₆: space group Pnma, 52 atoms in the primitive cell, 14.28 Å³ per atom, 1.97 g/cm³", "Neighbours: Cr has 6 C (1 at 1.91 and 5 at 1.92 Å) [CrC₆ octahedron]. C1, C2, C3 and C4 have 1 O at 1.14 to 1.15 Å and 1 Cr at 1.91 to 1.92 Å (O–C–Cr 179 to 180°). O1, O2, O3 and O4 have 1 C at 1.14 to 1.15 Å.", "The strongest bonds, judged by their lengths, form separate CrC₆O₆ groups, and the shortest contact between those is C–O at 3.04 Å.", "DFT ends in this structure both from the starting structure and from a learned potential's guess.", "Formation energy: −0.740 eV per atom, from antiferromagnetic bcc Cr (space group Im-3m), graphite (space group P6_3/mmc) and O₂ molecules.", "Magnetism: no moments survive from a start with parallel spins.", "Band gap (LAK): 3.64 eV, direct, at a point near k = (0, 0.39, 0). The conduction bands are as low at Γ, to within 0.01 eV. Here k is in the reciprocal axes of the conventional cell."]}, "run_times": {"this_calculation": ["The learned potential PET-OMat, first guess at the structure, which DFT may not use (52 atoms): 15 s on 4 vCPUs (AMD EPYC).", "VASP, LAK single point, 2 runs (52 atoms, spin-polarised, light settings): 14 min (12 k-points) and 17 min (8 k-points) on 16 vCPUs (AMD EPYC).", "The learned potential PET-OMat, finite-difference Hessian to precondition DFT's relaxation, 4 runs (52 atoms): 14 to 19 s each on 4 vCPUs, summing to 67 s.", "VASP, LAK relaxation, 4 runs (52 atoms): from 44 min (4 k-points, 9 steps) to 2.9 h (8 k-points, 23 steps) on 16 vCPUs, summing to 6.4 h.", "VASP, LAK single point with band energies (52 atoms, 16 k-points, bands at 64 k-points): 87 min on 16 vCPUs (AMD EPYC).", "Together these used 134 vCPU-hours."]}}